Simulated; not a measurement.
{"formula": "Sr2CaPt", "space_group": "Pnma", "property": "orbital make-up of the electronic states", "method": {"name": "r²SCAN, with Löwdin's projections of the states", "program": "our DFT code", "known_error": "In our tests on 61 crystals, our DFT code and VASP agreed within 0.05 eV on a centre and 1 point on a share nine times in ten, but another choice of orbitals often changes a share by 10 to 60% of itself, and typically moves a centre by 0.1 eV, or by 0.3 for an early metal's d and 0.7 for a metal's p."}, "notes": ["Our DFT code projects the states on free atoms' orbitals, made orthogonal by Löwdin's method, and our own script averages over energy, so counts and shares are approximate.", "A shell's centre is the mean energy of the middle 80% of its filled states, over all its element's atoms, and its marks are the means around their 10% and 90% points. Its count includes its share of the bonds, so a formally empty shell has one too.", "Energies are from the Fermi level, and states are counted down to −12 eV. A shell may have gaps between its marks, so its centre is a mean and needn't be a level. Weight in a distant band can pull a mark far out, and the centre too.", "Densities of states are of both spins, and are converged to about 5%, except beside narrow peaks and in dips. Those at the Fermi level are averaged over about 0.1 eV, so beside a steep edge they take in its tail.", "The rest of the states lies in shells that aren't named, such as most elements' outer s, or in no orbital, as between the atoms. Most metals' empty p shells aren't projected on, so their neighbours' counts and shares take in part of that weight.", "The empty d shells of Sr and Ca are projected on for the shares, and not for the counts.", "The d shells of Sr and Ca are wide enough to take in part of the neighbours' states, so their weight at the Fermi level can be too high.", "These states are calculated without spin–orbit coupling, which would split Pt 5d."], "structure": {"cell": {"a": 7.917, "b": 10.157, "c": 7.045}, "sites": [["Sr", "8d", 0.1673, 0.0702, 0.1748], ["Ca", "4c", 0.0535, 0.25, 0.6657], ["Pt", "4c", 0.3736, 0.25, 0.476]], "relaxed_in": "r²SCAN", "starting_structure": "a calculated one from the Alexandria database"}, "values": {"filled_shells": {"Pt 5d": {"electrons_per_atom": 9.6, "centre_eV": -2.91, "lower_mark_eV": -3.1, "upper_mark_eV": -2.8}}, "states_at_the_fermi_level_per_eV_per_atom": 0.61, "mean_states_per_eV_per_atom_in_ranges_from_the_fermi_level": {"−1.5 to 0 eV": 0.49, "−0.3 to 0 eV": 0.68, "0 to 0.3 eV": 0.63, "0 to 1.5 eV": 1.04}, "shares_at_the_fermi_level_percent": {"Sr 4d": 49, "Ca 3d": 18, "Pt 5d": 4, "the rest": 29}, "states_at_the_fermi_level_per_eV_per_atom_of_its_element": {"Sr 4d": 0.6, "Ca 3d": 0.43, "Pt 5d": 0.1}}, "ground_state": {"method": "r²SCAN", "program": "our DFT code", "energy_above_hull_meV_per_atom": 33, "magnetic_order": "none"}, "notes_on_the_results": {"notes": ["Within 1.5 eV of the Fermi level the density of states, per eV and atom and averaged over about 0.1 eV, is highest (1.39) at +0.80 eV. Within 1.5 eV of the Fermi level it is lowest (0.29) at −1.10 eV."]}, "run_times": {"this_property": ["Our DFT code, r²SCAN single point with density of states, 2 runs (16 atoms, 100 k-points, 630-point k-mesh for the density of states): 54 to 66 s each on 16 vCPUs (AMD EPYC).", "Of these, the runs added for the analysis of the shells (methods run: r²SCAN) used 14 vCPU-minutes.", "Of these, the runs added for the analysis of the Fermi level (methods run: r²SCAN) used 18 vCPU-minutes.", "A calculation may also rest on runs that weren't added for it."]}}